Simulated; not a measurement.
{"formula": "TiB2", "space_group": "P6/mmm", "property": "the elastic constants, and the bulk, shear and Young's moduli, in a hybrid", "method": {"name": "small strains in a hybrid, starting from the crystal as relaxed in B3LYP", "program": "dft", "run_in": "B3LYP", "as_run": ["The DFT code strained the relaxed crystal in B3LYP. Its stresses are corrected for a coarse k-mesh by runs of r²SCAN. r²SCAN has next to no gap there, so that correction is rough. With unscreened exchange a metal's shear constants may be further off."], "in_general": "The crystal is strained slightly along each independent direction, in the hybrid that relaxed it and its own magnetic order. Each cell's atoms are relaxed on a coarse k-mesh, and r²SCAN's change of stress on a fine one corrects for that, except in a magnetic or correlated insulator, or where a strain nearly closes r²SCAN's gap. The moduli are Hill's means at 0 K. The DFT code relaxes the crystal and each strained cell's atoms, and gives the stresses. Our own scripts combine them and fit the constants."}, "caution": "Some of these results are doubtful; see the notes after them.", "values": {"bulk_modulus_in_GPa": 258, "shear_modulus_in_GPa": 256, "Young's_modulus_in_GPa": 576}, "structure": {"cell": {"a": 3.021, "c": 3.255}, "sites": [["Ti", "1a", 0, 0, 0], ["B", "2d", "1/3", "2/3", 0.5]], "relaxed_in": "B3LYP", "starting_structure": "a measured one from the Crystallography Open Database"}, "notes_on_the_results": {"notes": ["The DFT code strained the relaxed crystal in B3LYP. Its stresses are corrected for a coarse k-mesh by runs of r²SCAN. r²SCAN has next to no gap there, so that correction is rough. With unscreened exchange a metal's shear constants may be further off.", "Elastic constants in GPa (atoms relaxed under strains of about 2%, x along a and y in the plane of a and b): C₁₁ = 661, C₁₂ = 79.4, C₁₃ = 99.1, C₃₃ = 465, C₄₄ = 248.", "A polycrystal, by Hill's mean: bulk modulus 258 GPa, shear modulus 256 GPa, Young's modulus 576 GPa, Poisson's ratio 0.13.", "With 1,331 k-points on the coarse mesh in place of 1,000, the bulk and shear moduli are 258 and 253 GPa, and single strains' stiffnesses move by up to 3%.", "Held at the hybrid's lattice and not its own, and with its atoms relaxed, r²SCAN gives a bulk modulus of 254 GPa and a shear modulus of 261 GPa."], "on_the_method": {"caveats": ["With 1,331 k-points on the coarse mesh in place of 1,000, the bulk and shear moduli are 258 and 253 GPa, and single strains' stiffnesses move by up to 3%."]}}, "run_times": {"this_calculation": ["r²SCAN relaxation in a fixed cell for the elastic constants, 5 runs (3 atoms, 13,248 k-points): from 3 s (1 step) to 25 s (3 steps) on 16 vCPUs (AMD EPYC), summing to 67 s.", "B3LYP relaxation in a fixed cell for the elastic constants, 4 runs (3 atoms, 10×10×10 k-mesh): from 14 s (1 step) to 93 s (3 steps) on 16 vCPUs (AMD EPYC), summing to 3.1 min.", "r²SCAN single point for the elastic constants, 10 runs (3 atoms): from 1 s (11×11×11 k-mesh) to 7 s (13,248 k-points) on 4 vCPUs, summing to 35 s.", "r²SCAN single point for the elastic constants, 2 runs (3 atoms, 13,248 k-points): 12 to 16 s each on 16 vCPUs (Intel Xeon).", "B3LYP single point for the elastic constants, 4 runs (3 atoms, 11×11×11 k-mesh): 14 to 42 s each on 16 vCPUs (AMD EPYC), summing to 1.9 min.", "Together these used 1.8 vCPU-hours."]}}